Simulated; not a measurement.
{"property": "adsorption energy", "adsorbate": "SOCl2", "adsorbate_name": "thionyl chloride", "adsorbate_formula": "Cl2OS", "surface": "bare monoclinic HfO₂(-111)", "series": ["Adsorption of chlorinating gases on bare monoclinic HfO₂(-111), changing the gas", "Adsorption of compounds of S on bare monoclinic HfO₂(-111), changing the ligands", "Adsorption of SOCl2 on bare oxides, changing the oxide", "Adsorption of SOCl2 on monoclinic HfO₂(-111), changing how the surface is ended"], "definition": "The energy of the slab with one adsorbate, less those of the relaxed clean slab and the free adsorbate, so that a negative one means binding. It has no zero-point, thermal or spin–orbit term.", "method": "Plane-wave PAW DFT, with a dipole correction and Gaussian smearing of 0.01 eV, extrapolated to none. r²SCAN+rVV10 relaxed the slabs at a cutoff of 570 eV with the Γ point. rev-vdW-DF2, RPBE-D3, HSE06-D3 and ωB97M-V are self-consistent single points on those structures, at 510 eV (570 for ωB97M-V). D3 is the dftd3 library's, with zero damping for RPBE and Becke–Johnson damping for HSE06. The free adsorbate is in a box, at Γ. The DFT code's cutoffs are the middle of a smooth edge, and its single points have its search for lower electronic states. The slab's runs have no spin, and that with the adsorbate was tested for a magnetic state.", "slab": "The slab was cut from the bulk crystal, with 3 trilayers, of which the lowest is held. Its back is bare and relaxed. Its cell has 72 O and 36 Hf, and one adsorbate on one side, which is 0.76 per nm².", "search": "The learned potential PET-MAD with D3 and another learned potential proposed poses from 208 starts and 48 further moves. DFT took a few steps in 12 trials, and went on to relax 3. The search was for the whole molecule, and didn't look for its reactions, whose products may lie much lower. Starts were put in contact, so a barrier may lie between the gas and a structure here.", "known_errors": "Against 25 measured energies of small molecules on bare MgO, TiO₂ and ZnO, r²SCAN+rVV10 passed our check. It missed them by 0.12 eV on average (20% of their mean), always binding too strongly, and changes between like cases by 0.08 eV (23%). The other methods' errors in the energies were 9% in rev-vdW-DF2, 17% in RPBE-D3, 24% in HSE06-D3 and 19% in ωB97M-V. None of those adsorbates had Cl or S, so this case counts as unchecked. In 76 adsorptions of molecules on silicon and, less often, its oxide and nitride, mostly weak ones, the mean differences from our values corrected to CCSD(T) were 8% (0.05 eV) for r²SCAN+rVV10, 10% for rev-vdW-DF2, 12% for ωB97M-V, 15% for RPBE-D3 and 17% for HSE06-D3. In 70 random cases, two searches that were at least as thorough as this one differed by over 0.05 eV in five (by up to 1.2 eV, or about 50%), and in a sixth only one of them found a minimum with the molecule whole. So a lower structure is missed in a few per cent or more. In 25 cases, 1.3 to 2 times the area moved the energy by 0.02 eV on average (1%), and 0.19 at most. In 27 cases on nine crystalline faces, a slab half as thick again moved it by 0.01 eV on average (1%) and 0.08 at most, but on rutile TiO₂(110) the thickness moved it by up to 0.3 eV (12%).", "doubts": ["Some of these results are doubtful; see the notes after them."], "adsorption_energy_eV": {"r²SCAN+rVV10": -2.15, "rev-vdW-DF2": -1.67, "RPBE-D3": -1.28, "HSE06-D3": -2.24, "ωB97M-V": -2.12}, "agreement": "The 5 functionals agree on the sign. They span 0.96 eV, or 45% of r²SCAN+rVV10's value.", "lower_product_from_another_start": {"about": "So in r²SCAN+rVV10 the whole adsorbate is at best metastable. The barrier to this wasn't calculated and may be high, and other products may lie lower.", "binding": "It is split into ClOS (bonded to the surface's Hf and O) and Cl (bonded to the surface's Hf). Within the adsorbate 1 S–Cl bond opened.", "energy_from_the_same_zero_eV": {"r²SCAN+rVV10": -3.23, "rev-vdW-DF2": -2.69, "RPBE-D3": -2.2, "HSE06-D3": -3.24, "ωB97M-V": -3.37}}, "in_r²SCAN+rVV10": {"geometry": {"about": "A bond here is a distance within 0.4 Å of the sum of two covalent radii, or 0.3 Å with H.", "binding": "2 of its Cl are each bonded to 1 Hf of the surface; its S is bonded to 1 O of the surface; its O is bonded to 1 Hf of the surface.", "bonds_to_the_surface": {"adsorbate Cl (which had bonds to 1 S) to surface Hf (which had bonds to 6 O)": {"ang": [2.57, 2.83], "bond_index_ICOBI": [0.53, 0.29]}, "adsorbate S (which had bonds to 2 Cl and 1 O) to surface O (which had bonds to 3 Hf)": {"ang": [1.57], "bond_index_ICOBI": [0.9]}, "adsorbate O (which had bonds to 1 S) to surface Hf (which had bonds to 6 O)": {"ang": [2.36], "bond_index_ICOBI": [0.3]}}, "height_of_its_lowest_Cl_over_the_outermost_O_ang": 1.15, "its_most_changed_bonds_free_and_adsorbed_ang": {"S–Cl": [[2.093, 2.583], [2.094, 2.346]], "S–O": [[1.437, 1.466]]}, "angles_free_and_adsorbed_deg": {"at its bonded S": [[98.1, 107.7, 107.8], [95.5, 113.8, 150.7]]}, "largest_move_in_the_slab_but_for_H_ang": {"O": 0.47}, "shortest_distance_to_its_periodic_images_ang": 8.41}, "parts_of_the_energy_eV": {"straining_the_slab": 1.96, "straining_the_adsorbate": 2.03, "joining_the_two_in_those_shapes": -6.14}, "rVV10's_term_within_the_whole_eV": -0.48, "bader_charges_e": {"net_on_the_adsorbate's_atoms": -0.12, "at_its_closest_bonds_before_and_after": {"adsorbate S (which had bonds to 2 Cl and 1 O)": [1.76, 2.23], "surface O (which had bonds to 3 Hf)": [-1.38, -1.39], "adsorbate O (which had bonds to 1 S)": [-1.23, -1.3], "adsorbate Cl (which had bonds to 1 S)": [-0.27, -0.6]}}, "dipole_of_the_free_adsorbate_debye": 1.26, "shift_of_the_vacuum_level_on_adsorption_eV": 0.24, "vibrations": {"about": "Harmonic and unscaled. The slab is fixed but for atoms bonded to the adsorbate (unless 6.5 or more times as heavy as their partner), so some modes are partly the slab's. The zero-point change is with all of it fixed. The adsorbed list has only modes with over 12% of their kinetic energy on the adsorbate, so it may lack the S–O stretching against the surface, in which mostly the slab's lighter atom moves. Modes against the surface are rough, and those under 100 cm⁻¹ aren't listed.", "free_per_cm": [1265, 490, 441, 338, 281, 184], "adsorbed_per_cm": [1148, 853, 560, 502, 347, 263, 252, 231, 221, 204, 191, 184, 171, 152, 144, 141, 120], "change_of_zero_point_energy_on_adsorption_eV": 0.05}, "other_relaxed_structures": [{"binding": "Its O is bonded to 1 Hf of the surface; 1 of its Cl is bonded to 1 Hf of the surface; its S is bonded to 1 O of the surface.", "closest_bonds": ["adsorbate O (which had bonds to 1 S) to surface Hf (which had bonds to 6 O), 2.23 Å", "adsorbate Cl (which had bonds to 1 S) to surface Hf (which had bonds to 6 O), 2.64 Å"], "energy_from_the_same_zero_eV": -1.33}], "structure": {"about": "In Å, from the slab's nearest atom, with z along the outward normal.", "cell_ang": [[11.87, 0.0, 0.0], [-4.945, 11.033, 0.0], [0.0, 0.0, 30.0]], "adsorbate": ["S 0.12 0.36 1.52", "O 0.77 1.68 1.50", "Cl 1.63 -1.43 1.72", "Cl -2.29 1.26 1.28"], "nearest_atoms_of_the_slab": ["O 0.00 0.00 0.00", "Hf 1.46 2.30 -0.67", "Hf -1.89 0.68 -1.19", "O 2.94 1.27 0.12", "Hf 0.78 -1.97 -0.93", "O -2.97 2.49 -1.35", "O -3.79 0.11 -1.10", "O 2.73 -1.25 -1.13", "O 0.23 4.11 -0.32", "O 2.00 -3.62 -0.75", "O -0.47 -3.45 -0.29", "O -0.47 2.09 -1.81", "Hf -4.95 1.88 -1.08", "O 2.66 3.87 -0.75", "O -2.76 4.84 0.14", "Hf -1.65 4.09 -1.29", "O -1.24 -1.28 -1.71"]}}, "orbital_levels_from_the_vacuum_eV": {"about": "A thin slab's edges differ from a thick crystal's, and may be those of either face. An empty level within 1.2 eV of the vacuum is left out.", "r²SCAN+rVV10": {"clean_slab_over_the_whole_zone": {"highest_filled": -6.84, "lowest_empty": -2.36}, "free_adsorbate": {"highest_filled": -7.91, "lowest_empty": -3.48}, "clean_slab_on_the_mesh": {"highest_filled": -6.86, "lowest_empty": -2.3}, "with_the_adsorbate_on_the_mesh": {"highest_filled": -7.1, "lowest_empty": -4.13, "shares_of_those_on_the_adsorbate": [0.0, 0.88]}}, "HSE06": {"clean_slab_over_the_whole_zone": {"highest_filled": -7.52, "lowest_empty": -1.91}, "free_adsorbate": {"highest_filled": -8.53, "lowest_empty": -3.15}, "with_the_adsorbate_on_the_mesh": {"highest_filled": -7.79, "lowest_empty": -3.81, "shares_of_those_on_the_adsorbate": [0.0, 0.88]}}}, "notes_on_the_results": {"doubts": ["It counts as whole, but has 1 S–Cl bond stretched by over 18%, and so has gone part of the way to a reaction."]}, "runs_below": "They are those on the slab with its adsorbate, and any that ran out of memory. The references' had like inputs, and are left out with their warnings. The first steps were stopped after six on purpose, which the DFT code can call a failure.", "run_times": ["relaxations with a learned potential, and not DFT (112 atoms): 27 s on one shared H100.", "search for poses with the learned potential PET-MAD-S 1.6.0 and D3 (112 atoms): 840 s on 16 vCPUs (Intel Xeon).", "r²SCAN+rVV10 first steps from several poses in the DFT code, 4 runs (112 atoms): 239 to 820 s each on 8 vCPUs (AMD EPYC, Intel Xeon).", "r²SCAN+rVV10 relaxation, 3 runs (112 atoms): 191 to 289 s each on 8 vCPUs (Intel Xeon).", "r²SCAN+rVV10 forces at displaced structures, for vibrations, in the DFT code (112 atoms): 3,467 s on 8 vCPUs (Intel Xeon).", "r²SCAN+rVV10 single point, 3 runs (112 atoms): 510 to 1,161 s each on 8 vCPUs (Intel Xeon).", "rev-vdW-DF2 and RPBE single points, 2 runs (112 atoms): 66 to 100 s each on 8 vCPUs (AMD EPYC, Intel Xeon).", "HSE06 single point, 2 runs (112 atoms): 1,062 to 1,119 s each on 8 vCPUs (Intel Xeon).", "run in the DFT code that needed more memory, 2 runs: 983 to 1,240 s each on 8 vCPUs (AMD EPYC, Intel Xeon).", "ωB97M-V single point, 2 runs (112 atoms): 1,796 to 4,849 s each on 16 vCPUs (Intel Xeon)."]}